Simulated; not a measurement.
{"guest": "N", "face": "Al₃Ti(110)", "about": "N in place of Ti, from the face inwards. That bears on whether it gathers at the face of a growing film of Al3Ti, or is buried in it. The face was cut from the crystal with a = 3.83, c = 8.61 Å, with Al outermost.", "method": "Plane-wave PAW DFT in VASP 6.6.1, with its usual datasets at 450 eV. rev-vdW-DF2 made the structures, from the proposals of the learned potential PET-MAD. RPBE, BEEF-vdW and r²SCAN+rVV10 are single points on those, with all lengths scaled to each one's own lattice. The face is an ideal one, in a small cell with no other defect, and energies are electronic unless they say otherwise. The slab is Al42Ti12, 10.8 Å thick with its lowest 18 atoms held, in a cell of 0.70 nm² by 24.3 Å. Its k-mesh is 3×3 for structures and 4×4 shifted for energies, which are extrapolated from a Gaussian smearing of 0.2 eV, and have a dipole correction. The slab's runs have no spin, and each state was tested for a magnet from one start in rev-vdW-DF2. Against rev-vdW-DF2's, lengths are +1.0% in RPBE, +0.1% in BEEF-vdW, -0.4% in r²SCAN+rVV10. The guest is counted from NH3 less 3/2 H2, in the gas, and the atom that it replaces from solid Ti, which needn't be in equilibrium with this compound.", "search": "One Ti atom was replaced in each of 2 of its planes. At each site, PET-MAD relaxed 32 starts up to 1.5 Å off the site, and DFT the lowest one or two that stayed within 2.4 Å of it and left the other atoms on theirs. Any structure in which whole planes of the film had slid was set aside, even if lower, since these values are for the unfaulted film. The guest may be lower between the atoms, on top of the face, or where a neighbour has filled the site, none of which is sought here, and nor is any barrier.", "known_errors": ["Our check against measurements, mostly quoted ones, had only lone atoms in pure metals, with no halogen and only two on a lattice site. It added the interstitials' zero-point energies. For the deepest H's energy against the enthalpy of solution in the bulk, in 14 cases (H), rev-vdW-DF2 was off by a mean 0.11 eV (24% of their mean size), and by 21% in the changes between them, which met our mark. The first figure is 42% in RPBE, 52% in BEEF-vdW and 23% in r²SCAN+rVV10. For the face's state against the deepest, beside the enthalpy of segregation, in 15 cases (C, S, Si and H), rev-vdW-DF2 was off by a mean 0.29 eV (23% of their mean size), and by 56% in the changes between them, which missed our mark. The first figure is 25% in RPBE, 25% in BEEF-vdW and 30% in r²SCAN+rVV10. Those on a lattice site were off by 0.70 eV (50%) and 0.75 eV (79%), against measurements that we had marked beforehand as weak.", "In random samples, the differences between a case's states and tops moved by a mean 0.01 eV (1% of their mean size) and at most 0.10 eV, in 174 cases, with two more k-points each way in rev-vdW-DF2. Lone atoms' formation energies then moved by a mean 0.01 eV (1% of their mean size) and at most 0.14 eV, in 171 cases. The Bader charges' grid wasn't tested.", "Our DFT code, a second code with its own datasets, differed on the energies between states and tops by a mean 0.02 eV (1% of their mean size) and at most 0.14 eV, in 122 cases, and in r²SCAN+rVV10 by a mean 0.02 eV (1% of their mean size) and at most 0.15 eV, in 122 cases. It didn't repeat the formation energies.", "On lattice sites, a larger slab moved those differences in rev-vdW-DF2 by a mean 0.11 eV (13% of their mean size) and at most 0.53 eV, in 18 cases, and the formation energies by a mean 0.09 eV (5% of their mean size) and at most 0.59 eV, in 20 cases.", "Between the atoms, a larger slab moved those differences in rev-vdW-DF2 by a mean 0.08 eV (4% of their mean size) and at most 0.37 eV, in 9 cases, and the formation energies by a mean 0.05 eV (4% of their mean size) and at most 0.20 eV, in 9 cases.", "With three times the starts, on the same potential, 1 of 119 states and 1 of 15 tops were new or over 0.05 eV lower."], "sites": [{"site_under_the_outermost_atoms_Å": 1.3, "the_guest_lies": "beside or over the vacancy, rather than in it", "formation_energy_eV": {"rev-vdW-DF2": 2.06, "RPBE": 2.73, "BEEF-vdW": 2.46, "r²SCAN+rVV10": 2.58, "range": "0.67 eV, 27% of their mean size", "signs": "agree"}, "energy_over_that_at_4.0_Å_eV": {"rev-vdW-DF2": 0.01, "RPBE": 0.12, "BEEF-vdW": 0.0, "r²SCAN+rVV10": 0.11, "range": "0.12 eV, of values near zero", "signs": "too near zero to tell"}, "in_rev-vdW-DF2": {"move_off_the_site_Å": 1.89, "height_over_the_clean_face's_outermost_atoms_Å": -2.56, "nearest_neighbours_Å": {"Al": [1.94, 1.97, 2.16, 2.17], "Ti": [2.0]}, "bader_charge_e": -2.3, "largest_move_of_a_film_atom_Å": 0.3, "it_and_its_neighbours_Å": "N 0.00 0.00 -2.56; Al -1.31 -0.69 -3.82; Al 0.98 0.52 -0.93; Ti 1.17 0.62 -4.05; Al 0.96 -1.93 -2.57; Al -1.06 1.89 -2.57"}}, {"site_under_the_outermost_atoms_Å": 4.0, "the_guest_lies": "beside or over the vacancy, rather than in it", "formation_energy_eV": {"rev-vdW-DF2": 2.06, "RPBE": 2.61, "BEEF-vdW": 2.46, "r²SCAN+rVV10": 2.47, "range": "0.55 eV, 23% of their mean size", "signs": "agree"}, "in_rev-vdW-DF2": {"move_off_the_site_Å": 1.83, "height_over_the_clean_face's_outermost_atoms_Å": -5.32, "nearest_neighbours_Å": {"Al": [1.93, 1.94, 2.17, 2.18], "Ti": [1.98]}, "bader_charge_e": -2.3, "largest_move_of_a_film_atom_Å": 0.21, "it_and_its_neighbours_Å": "N 0.00 0.00 -5.32; Al 1.25 0.66 -6.63; Al -1.11 -0.58 -3.84; Ti -1.28 -0.67 -6.67; Al 1.01 -1.93 -5.31; Al -1.03 1.92 -5.31"}}], "doubts": ["Some of these results are doubtful; see the notes after them."], "notes_on_the_results": {"doubts": ["The state at 1.3 Å isn't the lowest that was found. A structure with one of the film's atoms moved by over 1.5 Å lies 0.23 eV lower, in rev-vdW-DF2 on the structures' mesh, and such structures weren't sought for themselves."]}, "run_times": ["rev-vdW-DF2 single points on a crystal at several volumes in VASP, 2 runs (2 to 4 atoms): 539 to 546 s each on 16 vCPUs (AMD EPYC).", "RPBE single points on a crystal at several volumes in VASP, 2 runs (2 to 4 atoms): 60 to 63 s each on 16 vCPUs (AMD EPYC).", "BEEF-vdW single points on a crystal at several volumes in VASP, 2 runs (2 to 4 atoms): 542 to 553 s each on 16 vCPUs (AMD EPYC).", "r²SCAN+rVV10 single points on a crystal at several volumes in VASP, 2 runs (2 to 4 atoms): 160 to 242 s each on 16 vCPUs (AMD EPYC).", "a search with the learned potential PET-MAD, 3 runs (54 atoms): 29 to 56 s each on 16 vCPUs (AMD EPYC, Intel Xeon).", "rev-vdW-DF2 relaxation of a slab in VASP, with the learned potential PET-MAD choosing the steps, 7 runs (54 atoms): 323 to 800 s each on 16 vCPUs (AMD EPYC, Intel Xeon).", "rev-vdW-DF2 single point on a slab in VASP, with Bader's charges by critic2, 4 runs (54 atoms): 338 to 1,061 s each on 16 vCPUs (AMD EPYC, Intel Xeon).", "RPBE, BEEF-vdW and r²SCAN+rVV10 single points on a slab in VASP, 3 runs (54 atoms): 1,362 to 2,364 s each on 16 vCPUs (AMD EPYC).", "rev-vdW-DF2 test for spin in VASP, 3 runs (54 atoms): 953 to 3,767 s each on 16 vCPUs (AMD EPYC, Intel Xeon).", "rev-vdW-DF2 relaxation of a molecule, and its single points in four functionals, in VASP, 2 runs (2 to 4 atoms): 132 to 197 s each on 16 vCPUs (AMD EPYC, Intel Xeon)."]}